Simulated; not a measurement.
{"material": "amorphous Si₇₈B₁₂Al₁₀ oxide", "nominal_atomic_percent": {"Al": 3.46, "B": 4.15, "O": 65.4, "Si": 26.99}, "how_its_cells_were_made": "The learned potential PET-MAD-S 1.6 cooled 6 melts of about 101 atoms (starting temperature 4400 to 4500 K) at 120 K/ps, with its pressure corrected to DFT's, to 45% of their starting temperature, and then to 300 K in a few ps. VASP, in r²SCAN+rVV10 without spin, then relaxed each glass's atoms and volume at 0 K. Springs kept the hot anions from pairing. So fast a quench leaves more disorder than a real glass has, and the composition may really crystallise or unmix.", "caution": "Some of these results are doubtful; see the notes after them.", "cells": 6, "density": {"method": "The volume that VASP's r²SCAN+rVV10 gave after the learned potential's quench.", "known_error": "It was 4% from the measured density (root mean square) in 45 oxide glasses and dense films.", "caution": "Some of these results are doubtful; see the notes after them.", "g_per_cm3": 2.23, "notes_on_the_results": {"caution": ["In cell 1, 9.8% of the volume lies over 2.2 Å from any atom, where another cell of this glass has 3%. Such holes can put the density, the conductivity and the dielectric constants far under a dense film's."]}}, "thermal_conductivity": {"method": "Calculated by the harmonic theory of Allen and Feldman, in r²SCAN+rVV10 without spin, by our plane-wave PAW DFT code. That relaxed each cell's atoms again at its volume, to 0.003 eV/Å, and found its force constants by perturbation theory, at 500 eV and Γ. They were interpolated to 4×4×4 wavevectors, with the long-ranged forces of the Born charges. A mode's diffusivity sums its couplings to the others by the heat flux, and we gave that sum's delta function a Gaussian's standard deviation of 1.5 to 1.6 meV, which is four spacings of the lower half of the modes. The modes have Bose–Einstein statistics, and the structure is frozen at every temperature. Anharmonicity, the long free paths of sound waves, any electrons' heat and a film's interfaces are left out.", "known_error": "It usually reads low, and it failed its check on films. For about 55 bulk oxide glasses at room temperature, it gave a median 0.8 of the measured value, and 0.65 to 1.1 for eight in ten. About a quarter of those were measured as diffusivities, which we multiplied by our own heat capacities. For 19 oxide and nitride films the median was 0.8 too, but that range was 0.5 to 1.6, and it predicted the changes between one laboratory's films no better than assuming none. In–Zn and In–Ga–Zn oxides read 0.45 to 0.75, and no oxide of Hf or Zr could be checked. Other temperatures are nearly unchecked, and the cold values can be much lower still, as Si₃N₄'s was at 100 K.", "numerical_tests": "In tests on three to fourteen oxide cells each, other k-points, a higher cutoff or HSE06 moved the value at 300 K by under 2%. Twice the atoms moved Al₂O₃'s by 2%, and SiO₂'s by −1 ± 8%. VASP's force constants, with our own sum, agreed within 3% in two cells.", "at_300_k_w_per_m_k": 0.89, "its_standard_error_over_the_cells": 0.02, "by_cell_at_300_k_w_per_m_k": {"1": 0.833, "2": 0.937, "3": 0.858, "4": 0.905, "5": 0.886, "6": 0.921}, "thermal_diffusivity_at_300_k_mm2_per_s": 0.532, "by_temperature_w_per_m_k": {"100 K": 0.443, "150 K": 0.615, "200 K": 0.736, "250 K": 0.824, "300 K": 0.89, "400 K": 0.981, "500 K": 1.04, "600 K": 1.08}}, "minimum_thermal_conductivity": {"method": "Cahill and Pohl's formula, for comparison, with the speeds of sound from Voigt's averages of VASP's r²SCAN+rVV10 elastic constants. For those a learned potential proposed how the ions follow a strain.", "known_error": "For about 75 oxides and nitrides, the value at 300 K was a median 1.0 times the measured one, and 0.7 to 1.6 for eight in ten. Such cells' Young's moduli average about a fifth under the measured ones, so the speeds are probably a tenth low.", "longitudinal_and_transverse_speeds_km_per_s": [5.59, 3.34], "at_300_k_w_per_m_k": 1.0, "at_high_temperature_w_per_m_k": 1.1}, "thermodynamics": {"method": "Our harmonic sums over the same r²SCAN+rVV10 modes of our DFT code, at constant volume.", "known_error": "They weren't checked against measurements. They leave out anharmonicity, expansion, the glass transition and the configurational entropy.", "heat_capacity_j_per_g_k": {"100 K": 0.27, "150 K": 0.422, "200 K": 0.551, "250 K": 0.66, "300 K": 0.753, "400 K": 0.896, "500 K": 0.995, "600 K": 1.06}, "vibrational_entropy_at_300_k_j_per_k_and_mole_of_atoms": 14.1, "zero_point_energy_mev_per_atom": 106.0}, "vibrations": {"method": "Our sums over the same harmonic r²SCAN+rVV10 modes and Allen–Feldman diffusivities of our DFT code, with the cells pooled. A participation ratio is 1 where all atoms share a mode's energy equally.", "known_error": "They weren't checked against measurements. In four cells of various glasses, VASP's wavenumbers agreed within about 5 cm⁻¹ (root mean square). So small a cell describes the lowest band poorly, and overstates a localised mode's participation ratio.", "columns": ["per cent of the modes", "their mean diffusivity in mm²/s", "per cent of the conductivity at 300 K", "their mean participation ratio at Γ", "per cent of the infrared intensity at Γ, by the Born charges of every cell"], "by_wavenumber_per_cm": {"0 to 100": [6.4, 0.931, 18.8, 0.48, 0.0], "100 to 200": [11.3, 0.758, 26.2, 0.49, 0.2], "200 to 300": [11.4, 0.64, 20.8, 0.48, 1.0], "300 to 400": [12.8, 0.464, 15.2, 0.47, 3.9], "400 to 500": [11.3, 0.326, 8.2, 0.44, 9.5], "500 to 600": [5.6, 0.276, 2.8, 0.39, 3.2], "600 to 700": [5.7, 0.35, 3.0, 0.31, 3.0], "700 to 800": [6.8, 0.304, 2.5, 0.3, 4.7], "800 to 900": [6.3, 0.145, 0.9, 0.2, 6.2], "900 to 1000": [2.8, 0.046, 0.1, 0.08, 5.9], "1000 to 1100": [7.6, 0.151, 0.6, 0.17, 33.2], "1100 to 1200": [7.4, 0.245, 0.7, 0.22, 16.5], "1200 to 1300": [2.6, 0.194, 0.2, 0.11, 3.7], "1300 to 1400": [1.1, 0.091, 0.0, 0.04, 3.8], "1400 to 1500": [0.9, 0.121, 0.0, 0.04, 4.3], "1500 to 1600": [0.1, 0.029, 0.0, 0.03, 0.3], "1600 to 1700": [0.1, 0.033, 0.0, 0.02, 0.2], "2000 to 2100": [0.1, 0.04, 0.0, 0.02, 0.3]}}, "dielectric_response": {"method": "Perturbation theory in r²SCAN+rVV10 by our DFT code, on a shifted 2×2×2 mesh, with the ions' part from the harmonic modes at Γ. One soft mode can dominate that part in a cell, so these are medians over every cell.", "known_error": "These weren't themselves checked against measurements. In 356 oxide cells both constants were a median 2% above those of a method in VASP, whose static constant erred by about 25% against measured oxides. That one was 1.6 to 1.8 times too high for five of nine films with much La or Zr, and only 0.4 to 0.6 of the four highest measured constants, those of Nb₂O₅, SrTa₂O₆, LaLuO₃ and a bismuth borate.", "electronic_dielectric_constant": 2.18, "static_dielectric_constant": 3.97, "mean_born_charges_e": {"Al": 2.64, "B": 2.18, "O": -1.6, "Si": 3.19}}, "notes_on_the_results": {"caution": ["In these cells, as last relaxed in r²SCAN+rVV10 by our DFT code, boron has only two neighbours within 2 Å at 1 of 25 sites. The learned potential's fast quench often leaves such atoms, which a real glass needn't have. In r²SCAN+rVV10, cells with them typically have a harmonic mode at 1,800 to 2,100 cm⁻¹, which cells without them lack."]}, "run_times": ["r²SCAN+rVV10 relaxation, perturbation theory with a field and Allen–Feldman sums in our DFT code, 6 runs (99 to 101 atoms): 442 to 726 s each on 16 vCPUs (AMD EPYC)."]}